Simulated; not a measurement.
{"formula": "Sc2Pd2Ga3", "space_group": "C2/m", "property": "plasma frequency and Fermi velocity", "method": {"name": "r²SCAN", "program": "The DFT code and BoltzTraP2 26.3.1", "known_error": "In our tests on 28 metals, its plasma frequencies missed the measured ones by 13% in the median and were mostly too high, most of all in the magnets Fe and FeSn, at 1.7 and 2.6 times the measured."}, "notes": ["BoltzTraP2 interpolated the bands from 468 irreducible k-points. The sums over the Fermi surface are at 300 K, without spin–orbit coupling. The plasma frequency is Drude's, unscreened. All electrons are taken to have one mean free path λ, which isn't calculated. Correlations that make electrons heavier are left out."], "structure": {"cell": {"a": 9.628, "b": 4.229, "c": 6.381, "beta": 112.53}, "sites": [["Sc", "4i", 0.3477, 0, 0.2246], ["Pd", "4i", 0.3628, 0, 0.7846], ["Ga", "2a", 0, 0, 0], ["Ga", "4i", 0.1139, 0, 0.4462]], "relaxed_in": "r²SCAN", "starting_structure": "a calculated one from the Alexandria database"}, "values": {"plasma_frequency_eV": 4.02, "rms_fermi_velocity_1e5_m_per_s": 4.41, "resistivity_times_mean_free_path_1e-16_ohm_m2": 15.5, "lowest_plasma_frequency_eV": 2.9, "highest_plasma_frequency_eV": 4.51, "resistivity_times_mean_free_path_along_best_axis_1e-16_ohm_m2": 11.7, "resistivity_times_mean_free_path_along_worst_axis_1e-16_ohm_m2": 27.0}, "ground_state": {"method": "r²SCAN", "program": "dft", "energy_above_hull_meV_per_atom": 60, "magnetic_order": "none"}, "notes_on_the_results": {"notes": ["The plasma frequency is 4.51 eV at 3° from a, 4.45 along b and 2.90 at 3° from the normal to the ab plane, with a root mean square of 4.02. On their own k-mesh, these sums have 0.54 states per eV and atom at the Fermi level.", "The resistivity times λ is 11.7 × 10⁻¹⁶ Ω m² along a, 14.2 along b and 27.0 normal to the ab plane, with a harmonic mean of 15.5."]}, "run_times": {"this_property": ["r²SCAN single point with band energies, 3 runs (7 atoms, 400 k-points): from 6 s (bands at 164 k-points) to 12 s (bands at 320 k-points) on 16 vCPUs (AMD EPYC), summing to 28 s.", "BoltzTraP2, band interpolation and Boltzmann transport, 2 runs (7 atoms, 4 bands): 5 s (164 irreducible k-points) and 6 s (468 irreducible k-points) on 4 vCPUs (AMD EPYC).", "Together these used 8.2 vCPU-minutes."]}}